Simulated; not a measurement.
{"material": "YGa on 3C-SiC(110)", "family": "contacts to silicon carbide", "design": {"semiconductor": "3C-SiC", "face": "(110)", "contact": "YGa"}, "name": "YGa on 3C-SiC(110)", "semiconductor": "3C-SiC", "semiconductor_face": "(110)", "contact": "YGa", "contact_structure": "relaxed from COD 2310244", "contact_space_group": "Cmcm", "spin": "none, so any magnetic order is left out", "terminating_element": null, "segregated_element": null, "method": "Periodic cells of alternating semiconductor and contact, each with two interfaces and its own orientation of the contact, which takes the strain. The learned potential PET-MAD chose each cell's endings and arrangement. Our DFT code then relaxed all but the semiconductor's middle in r²SCAN (PAW, 480 eV). A barrier joins r²SCAN's Fermi level to the bulk's HSE06 band edges through the electrostatic potential in that middle, with spin–orbit coupling in the valence edge. It and the interface energy are means of the cell's two interfaces. The interface energy is against the bulk semiconductor and the strained contact, whose strain energy is the learned potential's, at the chemical potentials given, which are in the middle of any range that is left free, and against the pure element for any added atoms. That with no reservoir has each cell at the potentials that favour it least, of those that the two crystals allow. A relaxation has settled once its forces are under 0.12 eV/Å and the next step promises under 0.03 eV, or once they are under 0.35 eV/Å and two steps have gained under 0.03 eV.", "check_against_measurements": {"summary": "This method failed its comparison with measurements on such contacts. Against 8 published barriers of cleanly laid or reacted contacts on bare 6H-SiC, it was 0.39 eV off (root mean square), and 0.18 eV too high on average. Seven more, on oxygen-covered 3C-SiC, were 0.71 eV too low. Over all 15, the difference between two contacts was 0.51 eV off, which is worse than the 0.41 eV of predicting none, and had the right sign in only 12 of 23 pairs that differ by 0.2 eV or more. Most compounds, and interface energies, are unchecked. The calculated gaps are 0.11 to 0.14 eV under the measured ones in Hara's thesis (Kyoto University). So these values are this method's, and aren't known to be a real contact's.", "properties": {}}, "notes": ["with one cell, the barrier is that of the arrangement found, and another search could give a different one", "every interface is clean and at 0 K; the search lets the outer 3 to 4 Å of each crystal mix, which for a reactive metal can take up most or all of the contact, as that may be only 11 Å thick", "the search is short and can miss the lowest arrangement, and the barriers have no image lowering or band bending", "the k-mesh is shifted to leave out the zone's centre, so states at a band's very edge aren't sampled; a negative barrier means that the Fermi level lies in the band, and its size is rough", "VASP supplied the band edges' small steps from the k-mesh to the true extrema, and the spin–orbit shift"], "electron_barrier_eV": 0.42, "hole_barrier_eV": 1.8, "hse06_band_gap_eV": 2.22, "interface_energy_J_per_m2": 1.55, "interface_energy_with_no_reservoir_J_per_m2": 2.06, "values_are": "means over the cells", "cells_without_a_result": 0, "barrier_standard_error_eV": 0.27, "barrier_standard_error_is": "from the 0.27 eV by which such a contact's cells usually scatter", "chemical_potentials_against_the_elements_eV": {"Si": -0.36, "C": -0.36, "Y": -0.78, "Ga": -0.78}, "cells": [{"contact_face": "(010)", "contact_strains_percent": [5.1, -3.7], "area_angstrom2": 53.6, "formula": "C48Ga15Si51Y18", "electron_barrier_eV": 0.42, "hole_barrier_eV": 1.8, "interface_energy_J_per_m2": 1.55, "rough_electron_barriers_at_the_semiconductors_upper_and_lower_faces_from_the_field_in_its_middle_eV": [0.58, 0.27], "k_mesh": [6, 4, 1], "largest_force_eV_per_angstrom": 0.035, "relaxation_settled": true, "thickest_mixed_layer_angstrom": 0.0, "contact_atoms": 33, "contact_atoms_over_3.6_angstrom_from_the_semiconductors": 21, "structure_from_the_learned_potential": {"lattice_angstrom": [[-6.157, 0.0, 0.0], [-3.079, -8.707, 0.0], [-1.543, -0.686, 34.817]], "species": ["Ga", "Ga", "Ga", "Y", "Y", "Y", "Y", "Y", "Y", "Si", "Si", "Si", "C", "C", "C", "Si", "Si", "Si", "Si", "C", "Si", "C", "C", "Si", "Si", "Si", "C", "C", "Si", "C", "Si", "C", "Si", "C", "Si", "C", "Si", "C", "Si", "C", "Si", "C", "Si", "C", "Si", "C", "Si", "C", "Si", "C", "Si", "C", "Si", "C", "Si", "C", "Si", "C", "Si", "C", "Si", "C", "Si", "C", "Si", "C", "Si", "C", "Si", "C", "Si", "C", "Si", "C", "Si", "C", "Si", "C", "Si", "C", "Si", "C", "Si", "C", "Si", "C", "Si", "C", "Si", "C", "Si", "C", "C", "C", "Si", "Si", "Si", "C", "C", "Si", "C", "Si", "Si", "C", "Si", "Si", "C", "C", "Ga", "Ga", "Ga", "Y", "Y", "Y", "Y", "Y", "Y", "Ga", "Ga", "Ga", "Ga", "Ga", "Ga", "Y", "Y", "Y", "Y", "Y", "Y", "Ga", "Ga", "Ga"], "cartesian_positions_angstrom": [[-6.146, -1.905, -13.912], [-6.15, -7.705, -13.807], [-3.082, -4.825, -13.806], [-3.086, -1.869, -13.2], [-6.148, -4.846, -13.102], [-3.071, -7.74, -13.03], [-6.155, -2.027, -10.937], [-6.16, -7.613, -10.624], [-3.082, -4.513, -10.619], [-3.077, -1.68, -10.351], [-6.16, -4.763, -10.3], [-3.078, -8.113, -9.849], [-6.157, -5.642, -8.572], [-6.157, -1.003, -8.551], [-3.079, -0.995, -8.471], [-4.602, -2.102, -8.437], [-1.555, -2.1, -8.437], [-7.827, -6.558, -8.388], [-4.486, -6.558, -8.388], [-3.078, -5.393, -8.406], [-6.157, -4.411, -7.007], [-1.517, -3.275, -6.974], [-4.64, -3.275, -6.973], [-3.079, -4.336, -6.939], [-6.157, -8.664, -6.933], [-3.078, -8.719, -6.897], [-7.714, -7.635, -6.872], [-4.6, -7.634, -6.872], [-7.703, -6.517, -5.365], [-6.157, -1.11, -5.388], [-4.611, -6.517, -5.365], [-3.078, -1.101, -5.42], [-4.623, -2.188, -5.39], [-6.157, -5.436, -5.418], [-1.534, -2.188, -5.39], [-3.078, -5.418, -5.385], [-6.157, -4.354, -3.848], [-7.696, -7.619, -3.848], [-3.079, -4.354, -3.848], [-4.618, -7.619, -3.848], [-3.079, 0.0, -3.848], [-4.618, -3.265, -3.848], [0.0, 0.0, -3.848], [-1.539, -3.265, -3.848], [-4.618, -2.177, -2.309], [-6.157, -5.442, -2.309], [-1.539, -2.177, -2.309], [-3.079, -5.442, -2.309], [-4.618, -6.531, -2.309], [-3.079, -1.088, -2.309], [-7.696, -6.531, -2.309], [-6.157, -1.088, -2.309], [-3.079, 0.0, -0.77], [-4.618, -3.265, -0.77], [0.0, 0.0, -0.77], [-1.539, -3.265, -0.77], [-3.079, -4.354, -0.77], [-4.618, -7.619, -0.77], [-6.157, -4.354, -0.77], [-7.696, -7.619, -0.77], [-4.618, -6.531, 0.77], [-3.079, -1.088, 0.77], [-7.696, -6.531, 0.77], [-6.157, -1.088, 0.77], [-1.539, -2.177, 0.77], [-3.079, -5.442, 0.77], [-4.618, -2.177, 0.77], [-6.157, -5.442, 0.77], [-3.079, -4.354, 2.309], [-4.618, -7.619, 2.309], [-6.157, -4.354, 2.309], [-7.696, -7.619, 2.309], [0.0, 0.0, 2.309], [-1.539, -3.265, 2.309], [-3.079, 0.0, 2.309], [-4.618, -3.265, 2.309], [-1.539, -2.177, 3.848], [-3.079, -5.442, 3.848], [-4.618, -2.177, 3.848], [-6.157, -5.442, 3.848], [-7.696, -6.531, 3.848], [-6.157, -1.088, 3.848], [-4.618, -6.531, 3.848], [-3.079, -1.088, 3.848], [-0.004, -0.007, 5.395], [-1.539, -3.26, 5.408], [-3.074, -0.007, 5.395], [-4.618, -3.245, 5.378], [-6.149, -4.343, 5.374], [-7.696, -7.627, 5.406], [-3.086, -4.343, 5.374], [-4.618, -7.636, 5.387], [-6.135, -5.463, 6.881], [-3.1, -5.462, 6.882], [-4.618, -2.154, 6.93], [-4.618, -6.559, 6.924], [-7.696, -6.494, 6.933], [-3.062, -1.096, 6.965], [-6.175, -1.096, 6.965], [-1.54, -2.219, 6.996], [-4.619, -3.21, 8.393], [-6.056, -4.357, 8.39], [-3.179, -4.355, 8.392], [-7.696, -7.53, 8.457], [-6.185, -8.641, 8.45], [-9.206, -8.641, 8.451], [-1.54, -3.438, 8.505], [-4.616, -7.595, 8.55], [-4.614, -5.84, 9.946], [-1.538, -2.5, 10.299], [-7.692, -8.274, 10.481], [-4.617, -2.429, 10.621], [-7.694, -5.437, 10.652], [-4.618, -8.489, 11.001], [-4.61, -5.524, 13.144], [-1.533, -2.614, 13.192], [-7.702, -8.379, 13.306], [-7.69, -5.493, 13.887], [-4.622, -2.619, 13.898], [-4.606, -8.391, 13.997], [-3.077, -4.06, 15.496], [-6.155, -1.16, 15.551], [-6.15, -6.939, 15.545], [-6.148, -4.058, 16.233], [-3.079, -1.16, 16.251], [-3.076, -6.936, 16.264], [-3.08, -4.06, 18.65], [-6.158, -1.131, 18.657], [-6.149, -6.952, 18.677], [-6.15, -4.058, 19.356], [-3.073, -1.132, 19.369], [-3.086, -6.957, 19.414]]}, "structure_relaxed_in_r2scan": {"lattice_angstrom": [[-6.157, 0.0, 0.0], [-3.079, -8.707, 0.0], [-1.548, -0.704, 34.788]], "species": ["Ga", "Ga", "Ga", "Y", "Y", "Y", "Y", "Y", "Y", "Si", "Si", "Si", "C", "C", "C", "Si", "Si", "Si", "Si", "C", "Si", "C", "C", "Si", "Si", "Si", "C", "C", "Si", "C", "Si", "C", "Si", "C", "Si", "C", "Si", "C", "Si", "C", "Si", "C", "Si", "C", "Si", "C", "Si", "C", "Si", "C", "Si", "C", "Si", "C", "Si", "C", "Si", "C", "Si", "C", "Si", "C", "Si", "C", "Si", "C", "Si", "C", "Si", "C", "Si", "C", "Si", "C", "Si", "C", "Si", "C", "Si", "C", "Si", "C", "Si", "C", "Si", "C", "Si", "C", "Si", "C", "Si", "C", "C", "C", "Si", "Si", "Si", "C", "C", "Si", "C", "Si", "Si", "C", "Si", "Si", "C", "C", "Ga", "Ga", "Ga", "Y", "Y", "Y", "Y", "Y", "Y", "Ga", "Ga", "Ga", "Ga", "Ga", "Ga", "Y", "Y", "Y", "Y", "Y", "Y", "Ga", "Ga", "Ga"], "cartesian_positions_angstrom": [[-6.156, -1.912, -13.915], [-6.143, -7.668, -13.801], [-3.062, -4.809, -13.844], [-3.108, -1.848, -13.176], [-6.138, -4.821, -13.065], [-3.061, -7.731, -13.025], [-6.142, -1.997, -10.917], [-6.151, -7.644, -10.619], [-3.051, -4.528, -10.65], [-3.09, -1.71, -10.385], [-6.137, -4.751, -10.276], [-3.07, -8.096, -9.8], [-6.157, -5.673, -8.574], [-6.158, -0.991, -8.558], [-3.078, -0.991, -8.48], [-4.595, -2.119, -8.469], [-1.567, -2.123, -8.474], [-7.842, -6.567, -8.382], [-4.471, -6.564, -8.384], [-3.077, -5.378, -8.414], [-6.157, -4.408, -7.007], [-1.514, -3.267, -6.969], [-4.643, -3.268, -6.971], [-3.078, -4.321, -6.946], [-6.157, -8.67, -6.938], [-3.079, -8.723, -6.9], [-7.714, -7.636, -6.861], [-4.601, -7.634, -6.863], [-7.705, -6.518, -5.369], [-6.158, -1.107, -5.383], [-4.61, -6.517, -5.37], [-3.079, -1.102, -5.414], [-4.626, -2.189, -5.398], [-6.157, -5.437, -5.413], [-1.532, -2.188, -5.397], [-3.078, -5.414, -5.384], [-6.157, -4.354, -3.848], [-7.696, -7.619, -3.848], [-3.079, -4.354, -3.848], [-4.618, -7.619, -3.848], [-3.079, 0.0, -3.848], [-4.618, -3.265, -3.848], [0.0, 0.0, -3.848], [-1.539, -3.265, -3.848], [-4.618, -2.177, -2.309], [-6.157, -5.442, -2.309], [-1.539, -2.177, -2.309], [-3.079, -5.442, -2.309], [-4.618, -6.531, -2.309], [-3.079, -1.088, -2.309], [-7.696, -6.531, -2.309], [-6.157, -1.088, -2.309], [-3.079, 0.0, -0.77], [-4.618, -3.265, -0.77], [0.0, 0.0, -0.77], [-1.539, -3.265, -0.77], [-3.079, -4.354, -0.77], [-4.618, -7.619, -0.77], [-6.157, -4.354, -0.77], [-7.696, -7.619, -0.77], [-4.618, -6.531, 0.77], [-3.079, -1.088, 0.77], [-7.696, -6.531, 0.77], [-6.157, -1.088, 0.77], [-1.539, -2.177, 0.77], [-3.079, -5.442, 0.77], [-4.618, -2.177, 0.77], [-6.157, -5.442, 0.77], [-3.079, -4.354, 2.309], [-4.618, -7.619, 2.309], [-6.157, -4.354, 2.309], [-7.696, -7.619, 2.309], [0.0, 0.0, 2.309], [-1.539, -3.265, 2.309], [-3.079, 0.0, 2.309], [-4.618, -3.265, 2.309], [-1.539, -2.177, 3.848], [-3.079, -5.442, 3.848], [-4.618, -2.177, 3.848], [-6.157, -5.442, 3.848], [-7.696, -6.531, 3.848], [-6.157, -1.088, 3.848], [-4.618, -6.531, 3.848], [-3.079, -1.088, 3.848], [-0.006, -0.01, 5.397], [-1.539, -3.258, 5.412], [-3.072, -0.01, 5.398], [-4.617, -3.237, 5.382], [-6.148, -4.34, 5.372], [-7.696, -7.629, 5.404], [-3.088, -4.34, 5.372], [-4.618, -7.636, 5.388], [-6.135, -5.455, 6.866], [-3.1, -5.456, 6.867], [-4.619, -2.151, 6.946], [-4.617, -6.546, 6.917], [-7.695, -6.484, 6.922], [-3.059, -1.091, 6.974], [-6.176, -1.09, 6.97], [-1.538, -2.223, 7.012], [-4.62, -3.215, 8.412], [-6.054, -4.366, 8.388], [-3.186, -4.365, 8.387], [-7.692, -7.512, 8.452], [-6.177, -8.611, 8.441], [-9.208, -8.614, 8.44], [-1.541, -3.466, 8.534], [-4.615, -7.556, 8.557], [-4.631, -5.875, 9.957], [-1.523, -2.522, 10.336], [-7.685, -8.261, 10.427], [-4.617, -2.524, 10.69], [-7.709, -5.387, 10.604], [-4.59, -8.514, 10.98], [-4.639, -5.533, 13.131], [-1.507, -2.643, 13.176], [-7.733, -8.381, 13.34], [-7.7, -5.49, 13.925], [-4.62, -2.621, 13.913], [-4.613, -8.42, 13.995], [-3.088, -4.067, 15.512], [-6.159, -1.163, 15.578], [-6.153, -6.952, 15.534], [-6.157, -4.063, 16.23], [-3.072, -1.176, 16.239], [-3.087, -6.943, 16.259], [-3.089, -4.048, 18.634], [-6.148, -1.133, 18.673], [-6.156, -6.961, 18.681], [-6.157, -4.068, 19.303], [-3.074, -1.132, 19.36], [-3.087, -6.951, 19.365]]}}], "notes_on_the_results": {"notes": ["the search could add or remove atoms at the chemical potentials given, as if from a reservoir, and the interface energy includes what that gained; had the two crystals been their only source, with pure elements left over, the same cells would give 2.06 J/m², or less if those elements reacted in turn"]}, "run_times": ["structure search with the learned potential PET-MAD (132 atoms): 866 s on 16 vCPUs (AMD EPYC).", "r²SCAN relaxation in our DFT code (132 atoms): 88 s on 16 vCPUs (Intel Xeon).", "r²SCAN single point in our DFT code (132 atoms): 443 s on 16 vCPUs (Intel Xeon)."]}